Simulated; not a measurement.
{"series": "Permittivity and gap: rock-salt MgO with 4 Be for Mg in 16 formula units, with its cations in a quasi-random order, as a (hkl) film clamped to the lattice of TiN", "what_changes": "the film's plane", "about": "These values are gathered from the members' own records, and the series may have further members that aren't given here. A pair of members is compared in the methods that have both. The methods disagree on it if two put it in opposite orders, each by more than any stated margin, and it's otherwise too close to tell if one is within that margin. Signs are counted likewise. A percentage is null where the mean size is within the margin. Agreement between methods doesn't show that they're right.", "quantities": [{"quantity": "1000 over the static permittivity normal to the film", "methods_and_checks": ["DFT in VASP at 0 K, in small ordered cells, from structures that the learned potential PET-MAD proposed. Each functional has its own relaxations. Of the checks against measurements that bear on such cells, r²SCAN+rVV10 passed 2 and missed 2, as the members' records say. It missed the check of changes with doping and alloying. A doped cell is one arrangement in one shape of cell, either of which can decide the sign of a change. Measured films of about Mg₁₃Be₃O₁₆ have a permittivity of 18 (Lee and others), nearly twice MgO's, which this method misses: r²SCAN+rVV10 gives about 9.6, against MgO's 9.5."], "members": [{"member": "(001)", "note": "As the cell repeats, its added Be atoms form endless rows of sites under 4 Å apart. By formal charges, its ions' shifts give a polarisation in µC/cm² of 53 in r²SCAN+rVV10, 51.2 in PBEsol and 51 in the LDA. Since the film keeps the shear of its dopants' order, lengths in its plane differ by up to 1.5% in r²SCAN+rVV10 from those of an unsheared film on that electrode, whose permittivity could differ by tens of percent. Its own record lists a doubt.", "r²SCAN+rVV10": 112.4, "PBEsol": 99.6, "LDA": 108.1}, {"member": "(111)", "note": "As the cell repeats, its added Be atoms form endless rows of sites under 4 Å apart. By formal charges, its ions' shifts give a polarisation in µC/cm² of 53.7 in r²SCAN+rVV10, 51.6 in PBEsol and 51.7 in the LDA. Since the film keeps the shear of its dopants' order, lengths in its plane differ by up to 2.3% in r²SCAN+rVV10 from those of an unsheared film on that electrode, whose permittivity could differ by tens of percent. Its own record lists a doubt.", "r²SCAN+rVV10": 105.2, "PBEsol": 102.6, "LDA": 106.8}], "agreement": {"margin": 0.8, "all methods": {"on_each_member's_sign": {"agree": 2, "disagree": 0}, "on_each_pair's_order": {"agree": 0, "disagree": 1}}, "PBEsol against r²SCAN+rVV10": {"on_each_member's_sign": {"agree": 2, "disagree": 0}, "on_each_pair's_order": {"agree": 0, "disagree": 1}, "mean_difference": -7.7, "mean_absolute_difference_as_percent_of_the_mean_size": 7.1, "mean_absolute_difference_in_changes_between_members_as_percent_of_their_mean_size": 141.7}, "LDA against r²SCAN+rVV10": {"on_each_member's_sign": {"agree": 2, "disagree": 0}, "on_each_pair's_order": {"agree": 1, "disagree": 0}, "mean_difference": -1.35, "mean_absolute_difference_as_percent_of_the_mean_size": 2.7, "mean_absolute_difference_in_changes_between_members_as_percent_of_their_mean_size": 81.9}}}, {"quantity": "1000 over the mean static permittivity", "methods_and_checks": ["DFT in VASP at 0 K, in small ordered cells, from structures that the learned potential PET-MAD proposed. Each functional has its own relaxations. Of the checks against measurements that bear on such cells, r²SCAN+rVV10 passed 2 and missed 2, as the members' records say. It missed the check of changes with doping and alloying. A doped cell is one arrangement in one shape of cell, either of which can decide the sign of a change. Measured films of about Mg₁₃Be₃O₁₆ have a permittivity of 18 (Lee and others), nearly twice MgO's, which this method misses: r²SCAN+rVV10 gives about 9.6, against MgO's 9.5."], "members": [{"member": "(001)", "note": "As the cell repeats, its added Be atoms form endless rows of sites under 4 Å apart. By formal charges, its ions' shifts give a polarisation in µC/cm² of 53 in r²SCAN+rVV10, 51.2 in PBEsol and 51 in the LDA. Since the film keeps the shear of its dopants' order, lengths in its plane differ by up to 1.5% in r²SCAN+rVV10 from those of an unsheared film on that electrode, whose permittivity could differ by tens of percent. Its own record lists a doubt.", "r²SCAN+rVV10": 100.0, "PBEsol": 96.9, "LDA": 100.3}, {"member": "(111)", "note": "As the cell repeats, its added Be atoms form endless rows of sites under 4 Å apart. By formal charges, its ions' shifts give a polarisation in µC/cm² of 53.7 in r²SCAN+rVV10, 51.6 in PBEsol and 51.7 in the LDA. Since the film keeps the shear of its dopants' order, lengths in its plane differ by up to 2.3% in r²SCAN+rVV10 from those of an unsheared film on that electrode, whose permittivity could differ by tens of percent. Its own record lists a doubt.", "r²SCAN+rVV10": 99.7, "PBEsol": 96.4, "LDA": 100.0}], "agreement": {"margin": 0.8, "all methods": {"on_each_member's_sign": {"agree": 2, "disagree": 0}, "on_each_pair's_order": {"agree": 0, "disagree": 0, "too_close_to_tell": 1}}, "PBEsol against r²SCAN+rVV10": {"on_each_member's_sign": {"agree": 2, "disagree": 0}, "on_each_pair's_order": {"agree": 0, "disagree": 0, "too_close_to_tell": 1}, "mean_difference": -3.2, "mean_absolute_difference_as_percent_of_the_mean_size": 3.2, "mean_absolute_difference_in_changes_between_members_as_percent_of_their_mean_size": null}, "LDA against r²SCAN+rVV10": {"on_each_member's_sign": {"agree": 2, "disagree": 0}, "on_each_pair's_order": {"agree": 0, "disagree": 0, "too_close_to_tell": 1}, "mean_difference": 0.3, "mean_absolute_difference_as_percent_of_the_mean_size": 0.3, "mean_absolute_difference_in_changes_between_members_as_percent_of_their_mean_size": null}}}, {"quantity": "the permittivity between fields of ±1 MV/cm normal to the film", "methods_and_checks": ["DFT in VASP at 0 K, in small ordered cells, from structures that the learned potential PET-MAD proposed. Each functional has its own relaxations. For such cells it has no check against measurements. A doped cell is one arrangement in one shape of cell, either of which can decide the sign of a change."], "members": [{"member": "(001)", "note": "As the cell repeats, its added Be atoms form endless rows of sites under 4 Å apart. Since the film keeps the shear of its dopants' order, lengths in its plane differ by up to 1.5% in r²SCAN+rVV10 from those of an unsheared film on that electrode, whose permittivity could differ by tens of percent. Its own record lists a doubt.", "r²SCAN+rVV10": 8.88, "PBEsol": 10.0, "LDA": 9.25}, {"member": "(111)", "note": "As the cell repeats, its added Be atoms form endless rows of sites under 4 Å apart. Since the film keeps the shear of its dopants' order, lengths in its plane differ by up to 2.3% in r²SCAN+rVV10 from those of an unsheared film on that electrode, whose permittivity could differ by tens of percent. Its own record lists a doubt.", "r²SCAN+rVV10": 9.51, "PBEsol": 9.75, "LDA": 9.36}], "agreement": {"margin": 0.3, "all methods": {"on_each_member's_sign": {"agree": 2, "disagree": 0}, "on_each_pair's_order": {"agree": 0, "disagree": 0, "too_close_to_tell": 1}}, "PBEsol against r²SCAN+rVV10": {"on_each_member's_sign": {"agree": 2, "disagree": 0}, "on_each_pair's_order": {"agree": 0, "disagree": 0, "too_close_to_tell": 1}, "mean_difference": 0.68, "mean_absolute_difference_as_percent_of_the_mean_size": 7.4, "mean_absolute_difference_in_changes_between_members_as_percent_of_their_mean_size": 139.7}, "LDA against r²SCAN+rVV10": {"on_each_member's_sign": {"agree": 2, "disagree": 0}, "on_each_pair's_order": {"agree": 0, "disagree": 0, "too_close_to_tell": 1}, "mean_difference": 0.11, "mean_absolute_difference_as_percent_of_the_mean_size": 2.8, "mean_absolute_difference_in_changes_between_members_as_percent_of_their_mean_size": 82.5}}}, {"quantity": "the gap, in eV", "methods_and_checks": ["DFT in VASP at 0 K, in small ordered cells, from structures that the learned potential PET-MAD proposed. Each functional has its own relaxations, but for the hybrids and any G₀W₀, which are on the r²SCAN+rVV10 structures. Of the checks against measurements that bear on such cells, HSE06 passed 1 and missed none, as the members' records say. A doped cell is one arrangement in one shape of cell, either of which can decide the sign of a change."], "members": [{"member": "(001)", "note": "As the cell repeats, its added Be atoms form endless rows of sites under 4 Å apart. Since the film keeps the shear of its dopants' order, lengths in its plane differ by up to 1.5% in r²SCAN+rVV10 from those of an unsheared film on that electrode, whose permittivity could differ by tens of percent. Its own record lists a doubt.", "r²SCAN+rVV10": 5.37, "PBEsol": 4.45, "LDA": 4.75, "HSE06": 6.34, "dielectric-dependent hybrid": 7.74}, {"member": "(111)", "note": "As the cell repeats, its added Be atoms form endless rows of sites under 4 Å apart. Since the film keeps the shear of its dopants' order, lengths in its plane differ by up to 2.3% in r²SCAN+rVV10 from those of an unsheared film on that electrode, whose permittivity could differ by tens of percent. Its own record lists a doubt.", "r²SCAN+rVV10": 5.28, "PBEsol": 4.43, "LDA": 4.7, "HSE06": 6.25, "dielectric-dependent hybrid": 7.64}], "agreement": {"margin": 0.02, "all methods": {"on_each_member's_sign": {"agree": 2, "disagree": 0}, "on_each_pair's_order": {"agree": 0, "disagree": 0, "too_close_to_tell": 1}}, "PBEsol against r²SCAN+rVV10": {"on_each_member's_sign": {"agree": 2, "disagree": 0}, "on_each_pair's_order": {"agree": 0, "disagree": 0, "too_close_to_tell": 1}, "mean_difference": -0.885, "mean_absolute_difference_as_percent_of_the_mean_size": 16.6, "mean_absolute_difference_in_changes_between_members_as_percent_of_their_mean_size": 77.8}, "LDA against r²SCAN+rVV10": {"on_each_member's_sign": {"agree": 2, "disagree": 0}, "on_each_pair's_order": {"agree": 1, "disagree": 0}, "mean_difference": -0.6, "mean_absolute_difference_as_percent_of_the_mean_size": 11.3, "mean_absolute_difference_in_changes_between_members_as_percent_of_their_mean_size": 44.4}, "HSE06 against r²SCAN+rVV10": {"on_each_member's_sign": {"agree": 2, "disagree": 0}, "on_each_pair's_order": {"agree": 1, "disagree": 0}, "mean_difference": 0.97, "mean_absolute_difference_as_percent_of_the_mean_size": 18.2, "mean_absolute_difference_in_changes_between_members_as_percent_of_their_mean_size": 0.0}, "dielectric-dependent hybrid against r²SCAN+rVV10": {"on_each_member's_sign": {"agree": 2, "disagree": 0}, "on_each_pair's_order": {"agree": 1, "disagree": 0}, "mean_difference": 2.36, "mean_absolute_difference_as_percent_of_the_mean_size": 44.4, "mean_absolute_difference_in_changes_between_members_as_percent_of_their_mean_size": 11.1}}}]}